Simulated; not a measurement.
{"formula": "AuSe", "space_group": "C2/m", "property": "relaxed structure and ground state", "method": {"name": "r²SCAN", "program": "VASP 6.6.1", "in_general": "The crystal is relaxed with density functional theory in VASP, a plane-wave PAW code, using r²SCAN, a meta-GGA functional, with spin. DFT starts from a learned potential's guess (PET-MAD or PET-OMat) where that lies near the starting structure, and from the starting structure too where the guess goes far. A few collinear magnetic orders are tried wherever a moment survives, and the relaxation keeps the starting symmetry unless such an order lowers it. All this is at 0 K, for perfectly ordered crystals, without zero-point energy, spin–orbit coupling, a Hubbard U or long-range dispersion forces. VASP gives the energies, forces and stresses, and our own optimiser moves the atoms and the cell, with the stress corrected for the finite cutoff.", "caveats": ["Another known form has the same space group, so a measurement may be of that."]}, "structure": {"cell": {"a": 8.768, "b": 3.692, "c": 6.373, "beta": 104.72}, "sites": [["Au", "2a", 0, 0, 0], ["Au", "2d", 0, 0.5, 0.5], ["Se", "4i", 0.1491, 0, 0.7274]], "relaxed_in": "r²SCAN", "starting_structure": "a measured one from the Crystallography Open Database", "before_relaxation": {"space_group": "C2/m", "cell": {"a": 8.355, "b": 3.663, "c": 6.262, "beta": 106.03}, "sites": [["Au", "2a", 0, 0, 0], ["Au", "2d", 0, 0.5, 0.5], ["Se", "4i", 0.162, 0, 0.732]]}}, "values": {"volume_Å3_per_atom": 24.94, "density_g_per_cm3": 9.19, "formation_energy_eV_per_atom": -0.131, "cohesive_energy_eV_per_atom": 3.09, "band_gap_eV": 0.19, "least_direct_gap_eV": 1.18, "magnetic_order": "none"}, "measured": ["Measured at an unlisted temperature: a = 8.355 Å, b = 3.663 Å, c = 6.262 Å and β = 106.03° (Rabenau and Schulz, Journal of the Less Common Metals, 1976; COD 1510294). The relaxed volume is 8.3% larger. In the measured cell, the relaxed fractional coordinates put every atom within 0.11 Å of its measured place."], "notes_on_the_results": {"notes": ["Relaxed AuSe: space group C2/m, 4 atoms in the primitive cell, 24.94 Å³ per atom, 9.19 g/cm³", "Neighbours: Au1 has 2 Se at 2.43 Å (180° apart) [4 more Se at 3.63 Å]. Au2 has 4 Se at 2.50 Å [AuSe₄ square, angles 85 to 95°]. Se has 3 Au (1 at 2.43 and 2 at 2.50 Å). The shortest Au–Au distance is 3.68 Å.", "The strongest bonds, judged by their lengths, form layers, and the shortest contact between those is Au–Se at 3.63 Å.", "Formation energy: −0.131 eV per atom, from fcc Au (space group Fm-3m) and trigonal Se (space group P3_121).", "Cohesive energy: 3.09 eV per atom, from free atoms. The elements' own are Au 3.39, Se 2.53. These all leave out spin–orbit coupling, which usually lowers a free atom's energy more than a bound one's, and so would probably lower the crystal's cohesive energy by up to about 0.06 eV per atom.", "Magnetism: no moments survive from a start with parallel spins.", "Band gap (r²SCAN): 0.19 eV, indirect, from a point near k = (0.87, 0, −0.41) to a point near k = (1, 0.29, 0). The least direct gap is 1.18 eV, at a point near k = (0.83, 0.26, 0.14). Here k is in the reciprocal axes of the conventional cell."]}, "run_times": {"this_calculation": ["VASP, r²SCAN single point, 2 runs (4 atoms): 37 s (50 k-points, spin-polarised, light settings) and 61 s (240 k-points) on 4 vCPUs (AMD EPYC).", "The learned potential PET-OMat, finite-difference Hessian to precondition DFT's relaxation, 2 runs (4 atoms): 9 to 11 s each on 4 vCPUs (AMD EPYC).", "VASP, r²SCAN relaxation (4 atoms, 98 k-points, 4 steps): 2.1 min on 4 vCPUs (AMD EPYC).", "VASP, r²SCAN relaxation (4 atoms, 200 k-points, 3 steps): 85 s on 16 vCPUs (Intel Xeon).", "VASP, r²SCAN single point with band energies (4 atoms, 200 k-points, bands at 437 k-points): 3.5 min on 16 vCPUs (AMD EPYC).", "Together these used 96 vCPU-minutes."]}}